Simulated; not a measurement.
{"formula": "NaTh2P3", "space_group": "Immm", "property": "relaxed structure and formation energy", "method": {"name": "r²SCAN+rVV10", "program": "our DFT code"}, "notes": ["A learned potential took the relaxation's first steps, and DFT finished it. No distortion of lower symmetry was looked for, except any that an order of spins or orbitals brings, so the crystal may be unstable against one.", "The values with spin–orbit coupling rest on a further run, with no atom moved. All the others leave it out. In our tests on ThN and ThTe, the coupling raised the formation energy by 0.01 eV per atom in our DFT code, but by 0.06 and 0.03 in VASP.", "The hull is built from a list of measured and predicted phases of these elements, in the same method. Most of those were relaxed by a learned potential and then loosely by DFT, which in a few left the potential's cell as it was.", "In our tests the cohesive energies of Th to Cm missed by up to 1 eV per atom.", "A label such as P1 counts that element's sites, in the structure's order.", "The formation energy is relative to bcc Na, fcc Th and black P (measured enthalpies usually start from red P or else from white P, which lies higher).", "Our list of phases has no other structure of this formula, so none was compared.", "Thorium has no stable isotope, so this crystal is radioactive."], "caution": "Some of these results are doubtful; see the notes after them.", "values": {"formation_energy_eV_per_atom": -1.348, "energy_above_hull_meV_per_atom": 35, "cohesive_energy_eV_per_atom": 5.43, "band_gap_eV": 0.59, "gap_is_direct": false, "least_direct_gap_eV": 0.64, "density_g_per_cm3": 6.22, "volume_Å3_per_atom": 25.81, "magnetic_order": "none", "formation_energy_with_spin_orbit_eV_per_atom": -1.349, "band_gap_with_spin_orbit_eV": 0.58, "least_direct_gap_with_spin_orbit_eV": 0.65, "dimensions_of_bonding": 3, "is_polar": false, "nearest_neighbours_Å": {"Th–P": 2.87, "Na–P": 2.88}, "neighbours": {"Na": "6 P (2 at 2.88 and 4 at 3.17 Å) [NaP₆ octahedron, angles 83 to 97°]", "Th": "6 P (2 at 2.87, 2 at 2.90 and 2 at 2.95 Å) [ThP₆ octahedron, angles 86 to 94°]", "P1": "2 Na at 2.88 Å and 4 Th at 2.95 Å", "P2": "4 Th (2 at 2.87 and 2 at 2.90 Å) and 2 Na at 3.17 Å"}, "lowest_mixture_of_other_formulas": [{"formula": "Th3P4", "space_group": "I-43d", "share_of_atoms": 0.583, "formation_energy_eV_per_atom": -1.637, "structure_is_from": "the Materials Project"}, {"formula": "Na2ThP2", "space_group": "P-3m1", "share_of_atoms": 0.417, "formation_energy_eV_per_atom": -1.028, "structure_is_from": "OQMD"}], "energy_above_that_mixture_meV_per_atom": 35}, "structure": {"cell": {"a": 4.205, "b": 5.766, "c": 12.774}, "sites": [["Na", "2a", 0, 0, 0], ["Th", "4i", 0, 0, 0.3383], ["P", "2d", 0.5, 0, 0.5], ["P", "4j", 0.5, 0, 0.1853]], "relaxed_in": "r²SCAN+rVV10", "before_relaxation": {"source": "a calculated one from the Alexandria database", "space_group": "Immm", "cell": {"a": 4.218, "b": 5.757, "c": 12.856}, "sites": [["Na", "2a", 0, 0, 0], ["Th", "4i", 0, 0, 0.3387], ["P", "2d", 0.5, 0, 0.5], ["P", "4j", 0.5, 0, 0.1875]]}}, "notes_on_the_results": {"notes": ["With a gap as narrow as this crystal's, r²SCAN+rVV10 can put the wrong valley lowest, as it does in Ge.", "Through its 6 P, Na shares edges with 2 Na and 10 Th, and corners with 2 Na (Na–P–Na 180°) and 4 Th. Through its 6 P, Th shares edges with 5 Na and 7 Th, and corners with 2 Na and 4 Th (Th–P–Th 168 to 180°).", "No moments survive from a start with parallel spins.", "The band gap is indirect, from the zone-boundary point k = (0, 0.5, 0.5) to the zone-boundary point k = (0, 0, 1). The least direct gap lies at the zone-boundary point k = (0, 0, 1). Here k is in the reciprocal axes of the conventional cell.", "At its size, the gap in r²SCAN+rVV10 is typically 20 to 40% too narrow, by our tests, and can be under half the real one."], "on_the_method": {"known_error": "On compounds with a large volume per atom in our tests, it missed measured formation enthalpies by 0.06 eV per atom and volumes by 1.7% on average. Its competing phases and elements may have used any of our builds. Put on one zero, their energies agreed within 0.13 meV per atom in nine of ten, but about one magnetic run in fifty ended in another state."}}, "run_times": {"relaxation_and_ground_state": ["The learned potential PET-MAD, first guess at the structure, which DFT may not use (6 atoms): 10 s on 4 vCPUs (Intel Xeon).", "Our DFT code, r²SCAN+rVV10 single point, 4 runs (6 atoms): from 7 s (243 k-points) to 21 s (384 k-points) on 4 vCPUs, summing to 53 s.", "Our DFT code, r²SCAN+rVV10 relaxation (6 atoms, 135 k-points, 6 steps): 17 s on 4 vCPUs (Intel Xeon).", "Our DFT code, r²SCAN+rVV10 single point with band energies (6 atoms, 144 k-points, bands at 164 k-points): 7 s on 16 vCPUs (Intel Xeon).", "Our DFT code, r²SCAN+rVV10 single point with band energies (6 atoms, 144 k-points, bands at 16 k-points): 14 s on 4 vCPUs (Intel Xeon).", "Our DFT code, r²SCAN+rVV10+SOC single point with band energies (6 atoms, 72 k-points, bands at 9 k-points): 17 s on 4 vCPUs (Intel Xeon).", "Together these used 9.3 vCPU-minutes."]}}